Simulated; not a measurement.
{"formula": "Ba2HfO4", "space_group": "I4/mmm", "property": "Seebeck coefficient against doping and temperature", "of": {"carriers": "electrons"}, "method": {"name": "Boltzmann equation at a constant relaxation time, on HSE06's bands with spin–orbit coupling, as our own script fitted them to its levels and r²SCAN's", "program": "The DFT code and BoltzTraP2 26.3.1"}, "notes": ["BoltzTraP2 interpolated the bands from 169 k-points that symmetry leaves distinct, and misses further points near the edges by about 2 meV.", "Each mass is that of one parabolic band with as many electrons and the same conductivity or Seebeck coefficient.", "The values without an axis are for grains of all orientations side by side.", "While one sign of carrier conducts, the coefficient depends on how the relaxation time changes with energy, and not on its length. The second set of values has scattering in proportion to the density of states, which in doped crystals missed measurements by more, nearly always falling short, and sometimes had the wrong sign.", "Doping only moves the Fermi level in the static crystal's bands, which is crude at 10²¹ per cm³. Phonon drag and polarons are left out, and whether the crystal can be so doped or so heated isn't calculated.", "The remaining notes are on the crystal's structure and ground state.", "The gap in r²SCAN is typically 20 to 30% too narrow, by our tests."], "caution": "Some of these results are doubtful; see the notes after them.", "values": {"net_doping_per_cm3": [1e+18, 1e+19, 1e+20, 1e+21], "seebeck_coefficient_microvolt_per_K": {"300 K": [-415, -224, -79, -44], "600 K": [-523, -328, -165, -87], "900 K": [-612, -416, -239, -121]}, "seebeck_coefficient_with_scattering_by_density_of_states_microvolt_per_K": {"300 K": [-364, -178, -37, 5], "600 K": [-450, -255, -78, -18], "900 K": [-508, -311, -127, -44]}, "seebeck_coefficient_by_axis_microvolt_per_K": {"a": {"300 K": [-416, -225, -83, -44], "600 K": [-530, -335, -174, -89], "900 K": [-621, -426, -248, -124]}, "c": {"300 K": [-413, -221, -66, -48], "600 K": [-500, -304, -128, -73], "900 K": [-569, -372, -192, -100]}}, "conductivity_over_relaxation_time_1e18_per_ohm_m_s": {"300 K": [0.052, 0.52, 4.9, 35], "600 K": [0.049, 0.49, 4.6, 34], "900 K": [0.044, 0.44, 4.2, 33]}, "conductivity_over_relaxation_time_by_axis_1e18_per_ohm_m_s": {"a": {"300 K": [0.059, 0.59, 5.7, 46], "600 K": [0.057, 0.57, 5.5, 45], "900 K": [0.054, 0.53, 5.2, 44]}, "c": {"300 K": [0.037, 0.37, 3.3, 12], "600 K": [0.032, 0.32, 2.7, 12], "900 K": [0.025, 0.24, 2.1, 11]}}, "fermi_level_above_the_conduction_band_bottom_eV": {"300 K": [-0.06, 0.01, 0.13, 0.37], "600 K": [-0.18, -0.05, 0.1, 0.35], "900 K": [-0.33, -0.15, 0.05, 0.33]}, "conductivity_mass_in_electron_masses": {"300 K": [0.54, 0.55, 0.58, 0.81], "600 K": [0.58, 0.58, 0.61, 0.84], "900 K": [0.64, 0.64, 0.68, 0.86]}, "seebeck_mass_in_electron_masses": {"300 K": [0.54, 0.55, 0.59, 1.5], "600 K": [0.63, 0.64, 0.76, 1.5], "900 K": [0.83, 0.84, 0.96, 1.5]}, "highest_power_factor_over_relaxation_time_1e10_W_per_m_K2_s": {"300 K": 7.0, "600 K": 26, "900 K": 48}, "doping_at_that_power_factor_per_cm3": {"300 K": 7e+20, "600 K": 1e+21, "900 K": 1e+21}, "seebeck_coefficient_at_that_power_factor_microvolt_per_K": {"300 K": -51, "600 K": -87, "900 K": -121}, "with_a_coefficient_of_at_least_100_microvolt_per_K": {"highest_power_factor_over_relaxation_time_1e10_W_per_m_K2_s": {"300 K": 3.2, "600 K": 24}, "doping_at_that_power_factor_per_cm3": {"300 K": 4e+19, "600 K": 7e+20}, "seebeck_coefficient_at_that_power_factor_microvolt_per_K": {"300 K": -130, "600 K": -100}}, "gap_of_these_bands_eV": 4.85}, "structure": {"cell": {"a": 4.166, "c": 13.482}, "sites": [["Ba", "4e", 0, 0, 0.3524], ["Hf", "2a", 0, 0, 0], ["O", "4c", 0, 0.5, 0], ["O", "4e", 0, 0, 0.1561]], "relaxed_in": "r²SCAN", "starting_structure": "a calculated one from the Materials Project"}, "ground_state": {"method": "r²SCAN", "program": "dft", "energy_above_hull_meV_per_atom": 0, "magnetic_order": "none"}, "notes_on_the_results": {"notes": ["The bands are r²SCAN's, corrected by a fit to HSE06's own levels at 42 k-points. Near the edges the fit misses a point that is left out of it by about 4 meV, on average.", "The bands have a gap of 4.85 eV, against a gap of 3.84 eV in r²SCAN with spin–orbit coupling.", "Within 0.3 eV of their bottom, the conduction bands have minima at the zone-boundary point k = (0, 0, 1) (one valley), at Γ (one valley, 0.21 eV higher) and at the zone-boundary point k = (0, 0, 1) (one valley, 0.25 eV higher). Here k is in the reciprocal axes of the conventional cell. Valleys with a barrier of under 15 meV between them count as one.", "The highest power factor is sought among the dopings of 10¹⁷ to 10²¹ per cm³ that give the coefficient the carriers' own sign, and leave the Fermi level within 0.5 eV of the gap. At 600 and 900 K it is still rising at one of those limits. At 300 and 600 K its coefficient is under 100 μV/K in size, so the carriers' own conduction of heat would leave a poor thermoelectric."], "on_the_method": {"known_error": "In our only tests with gaps over 1 eV in r²SCAN, on three oxides and TiCoSb, whose gaps reach 2.2 eV, it fell short of all 14 measured coefficients, typically by a third."}}, "run_times": {"this_property": ["r²SCAN+SOC single point with band energies, 2 runs (7 atoms, 72 k-points): 9 s (bands at 48 k-points) and 23 s (bands at 131 k-points) on 16 vCPUs.", "r²SCAN+SOC single point with band energies, 3 runs (7 atoms, 72 k-points): from 14 s (bands at 12 k-points) to 16 s (bands at 19 k-points) on 4 vCPUs (AMD EPYC), summing to 44 s.", "Gaussian-process model of a hybrid's correction to the bands, 3 runs: 1 to 2 s each on 4 vCPUs (Intel Xeon), summing to 4 s.", "HSE06+SOC single point with band energies, 2 runs (7 atoms, 75 k-points, light settings): 63 s (bands at 12 k-points) and 76 s (bands at 18 k-points) on 16 vCPUs (AMD EPYC).", "BoltzTraP2, band interpolation and Boltzmann transport (7 atoms, 11 bands, 169 irreducible k-points): 6 s on 4 vCPUs (Intel Xeon).", "BoltzTraP2, band interpolation and search for valleys (7 atoms, 11 bands, 169 irreducible k-points): 3 s on 4 vCPUs (Intel Xeon).", "Together these used 49 vCPU-minutes."]}}